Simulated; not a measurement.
{"formula": "CsBaPS4", "space_group": "Pnma", "property": "refractive index and optical absorption", "method": {"name": "r²SCAN+rVV10 by independent particles, moved to HSE06's gap, without excitons, local fields, phonons or spin–orbit coupling", "program": "dft", "known_error": "In our tests on 54 crystals with direct gaps over 1.2 eV, it missed the refractive index measured below the gap by 3% on average, while Abbe numbers were about a quarter too high, and absorption near the edge was often only half the measured."}, "notes": ["The onsets share the error of HSE06's gap. In our tests on 150 semiconductors to which it gave 1 to 4 eV, HSE06 missed the measured gap by 0.3 eV on average, and was up to about 1 eV too narrow in ionic ones.", "The remaining notes are on the crystal's structure and ground state.", "The gap in r²SCAN+rVV10 is typically 20 to 30% too narrow, by our tests."], "structure": {"cell": {"a": 11.618, "b": 6.809, "c": 10.032}, "sites": [["Cs", "4c", 0.0692, 0.25, 0.1387], ["Ba", "4c", 0.1515, 0.25, 0.5979], ["P", "4c", 0.3226, 0.25, 0.8834], ["S", "4c", 0.4104, 0.25, 0.0603], ["S", "4c", 0.4296, 0.25, 0.7212], ["S", "8d", 0.2226, 0.0041, 0.8704]], "relaxed_in": "r²SCAN+rVV10", "starting_structure": "a calculated one from the Materials Project"}, "values": {"refractive_index_at_long_wavelengths": 2.07, "electronic_permittivity": 4.29, "refractive_index_at_589_nm": 2.14, "refractive_index_at_589_nm_by_polarisation": {"along a": 2.12, "along b": 2.15, "along c": 2.14}, "birefringence_at_long_wavelengths": 0.023, "birefringence_at_589_nm": 0.031, "abbe_number": 23, "onset_of_direct_absorption_at_1_per_μm_eV": 4.0, "onset_above_band_gap_eV": 0.62, "onset_of_direct_absorption_at_10_per_μm_eV": 4.86, "direct_absorption_at_589_nm_per_μm": 0, "efficiency_of_an_ideal_solar_cell_0.5_μm_thick_by_direct_absorption_percent": 0.1}, "ground_state": {"method": "r²SCAN+rVV10", "program": "dft", "energy_above_hull_meV_per_atom": 0, "magnetic_order": "none"}, "notes_on_the_results": {"notes": ["Every transition is moved up by 0.73 eV, which makes the least direct gap 3.42 eV, as in HSE06. The band gap in HSE06 is 3.39 eV, and without phonons nothing is absorbed between the two.", "The transition across r²SCAN+rVV10's least direct gap, at Γ, is forbidden or nearly so: its Kane energy 2|p|²/m is under 0.01 eV. The first transition at that point whose mean Kane energy is 1 eV or more lies 1.34 eV higher.", "Direct absorption that is under 1 per μm, but can still matter in a thick piece, begins at the least direct gap of 3.42 eV.", "Some polarisation reaches 1 per μm at 3.89 eV, and at 4.35 eV all of them do, a spread of 0.46 eV. By axis, it is first reached at 4.35 eV along a, 3.89 eV along b and 4.22 eV along c.", "Up to 10 eV, the mean ε₂, smoothed, has peaks of 4.1 at 5.7 eV, 6.6 at 7.1 eV and 7.0 at 8.7 eV."]}, "run_times": {"this_property": ["HSE06 single point with band energies (28 atoms, 12 k-points, bands at 5 k-points): 28 s on 32 vCPUs (AMD EPYC).", "r²SCAN+rVV10 single point with independent-particle optics, 2 runs (28 atoms, 24 k-points): 28 s (1 k-point for the optics, 80 empty bands) and 7.0 min (160 empty bands) on 16 vCPUs (AMD EPYC).", "Together these used 2.2 vCPU-hours."]}}